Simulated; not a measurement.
{"formula": "Cs2PoCl6", "space_group": "Fm-3m", "property": "refractive index and optical absorption", "method": {"name": "r²SCAN+rVV10 by independent particles, moved to HSE06's gap, without excitons, local fields, phonons or spin–orbit coupling", "program": "dft", "known_error": "In our tests on 54 crystals with direct gaps over 1.2 eV, it missed the refractive index measured below the gap by 3% on average, while Abbe numbers were about a quarter too high, and absorption near the edge was often only half the measured."}, "notes": ["The onsets share the error of HSE06's gap. We have no test against measurement on compounds of Po or At, and in our tests on 56 of Tl, Pb or Bi, HSE06 without spin–orbit coupling missed the measured gap by 0.5 eV on average, and was usually too wide.", "The remaining notes are on the crystal's structure and ground state.", "Nearly all the compounds of Po from which the hull is built are copies of like elements' compounds, so a missing competing phase is likelier than usual.", "Without spin–orbit coupling, the gap in r²SCAN+rVV10 of a compound of Pb, Bi or Po can be far wider than the real one, as it is in PbTe and Bi₂Te₃.", "With spin–orbit coupling a gap in r²SCAN+rVV10 is usually too narrow, so it needn't be nearer the real one than the gap without."], "caution": "Some of these results are doubtful; see the notes after them.", "values": {"refractive_index_at_long_wavelengths": 1.93, "electronic_permittivity": 3.73, "refractive_index_at_589_nm": 2.0, "abbe_number": 18, "onset_of_direct_absorption_at_1_per_μm_eV": 4.26, "onset_above_band_gap_eV": 0.23, "onset_of_direct_absorption_at_10_per_μm_eV": 4.34, "direct_absorption_at_589_nm_per_μm": 0, "efficiency_of_an_ideal_solar_cell_0.5_μm_thick_by_direct_absorption_percent": 0.0}, "measured": ["Measured: refractive index 1.86 (cubic, at 589 nm)."], "structure": {"cell": {"a": 10.457}, "sites": [["Cs", "8c", 0.25, 0.25, 0.25], ["Po", "4a", 0, 0, 0], ["Cl", "24e", 0.2493, 0, 0]], "relaxed_in": "r²SCAN+rVV10", "starting_structure": "a calculated one, made by putting other elements into a structure from the Materials Project or the Crystallography Open Database, with its cell estimated from like compounds, by learned potentials and a fit to DFT's volumes"}, "ground_state": {"method": "r²SCAN+rVV10", "program": "dft", "energy_above_hull_meV_per_atom": 0, "magnetic_order": "none"}, "notes_on_the_results": {"notes": ["Every transition is moved up by 0.53 eV, which makes the least direct gap 4.26 eV, as in HSE06. The band gap in HSE06 is 4.03 eV, and without phonons nothing is absorbed between the two.", "The transition across r²SCAN+rVV10's least direct gap, at L, is allowed: its Kane energy 2|p|²/m is 1.72 eV, as a mean over polarisations.", "Up to 11 eV, the mean ε₂, smoothed by 0.1 eV, has peaks of 7.2 at 5.0 eV, 6.0 at 6.0 eV and 4.5 at 9.3 eV.", "Spin–orbit coupling, which is left out, narrows the least direct gap by 0.97 eV, and may move the onsets by as much. A solar cell's efficiency could be far from this one."]}, "run_times": {"this_property": ["HSE06 single point with band energies (9 atoms, 16 k-points, bands at 2 k-points): 20 s on 16 vCPUs (Intel Xeon).", "r²SCAN+rVV10 single point with independent-particle optics, 2 runs (9 atoms, 4×4×4 k-mesh): 23 s (1 k-point for the optics, 25 empty bands) and 2.5 min (50 empty bands, k·p interpolation between the k-points) on 4 vCPUs (Intel Xeon).", "Together these used 17 vCPU-minutes."]}}